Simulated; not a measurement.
{"formula": "Sc3Ag3Sb4", "space_group": "I-43d", "property": "band gap under pressure", "method": {"name": "r²SCAN, from cells of slightly less and more volume with the shape and atoms relaxed, at 0 K", "program": "dft", "known_error": "In our tests of r²SCAN on nine mostly stiff crystals without moments, the gap's dE/d ln V was on average 1.0 eV from the measured one and its dE/dP 7 meV per GPa, though a soft crystal's error per GPa can be many times that."}, "notes": ["The slopes leave out spin–orbit coupling, which can change them."], "caution": "Some of these results are doubtful; see the notes after them.", "values": {"gap_slope_with_pressure_meV_per_GPa": -1.1, "gap_slope_with_log_volume_eV": 0.09, "least_direct_gap_slope_with_log_volume_eV": -1.21, "hydrostatic_bulk_modulus_GPa": 77.5}, "structure": {"cell": {"a": 9.662}, "sites": [["Sc", "12a", 0.375, 0, 0.25], ["Ag", "12b", 0.875, 0, 0.25], ["Sb", "16c", 0.0894, 0.0894, 0.0894]], "relaxed_in": "r²SCAN", "starting_structure": "a guess, made by putting other elements into a known structure and scaling its cell"}, "ground_state": {"method": "r²SCAN", "program": "dft", "energy_above_hull_meV_per_atom": 221, "band_gap_eV": 0.55, "band_gap_with_spin_orbit_eV": 0.5, "magnetic_order": "none"}, "notes_on_the_results": {"notes": ["With 2% less and more volume (steps of 0.02 in ln V), and the shape and atoms relaxed, the pressure changes by +1.63 and −1.48 GPa, which is a bulk modulus of 77.5 GPa.", "The r²SCAN gap changes by −3 meV when squeezed and by +1 meV when stretched, so dE/d ln V is 0.09 eV and dE/dP is −1.1 meV per GPa. The two sides differ, so that slope is rough.", "The least direct gap changes by +23 meV when squeezed and by −26 meV when stretched, so its dE/d ln V is −1.21 eV and its dE/dP is 15.6 meV per GPa.", "A slope of under 1 eV in the volume is within the method's error, so even its sign is unsure.", "The remaining notes are on the crystal's structure and ground state.", "Without spin–orbit coupling, a narrow gap in r²SCAN of a compound of Sb, Te, Hg or Tl can be too wide as well as too narrow."]}, "run_times": {"this_property": ["r²SCAN relaxation in a fixed cell, 3 runs (20 atoms, 5×5×5 k-mesh): from 11 s (1 step) to 18 s (3 steps) on 16 vCPUs (AMD EPYC), summing to 45 s.", "r²SCAN single point with band energies, 3 runs (20 atoms, 4×4×4 k-mesh, bands at 11 k-points): 29 to 31 s each on 4 vCPUs (AMD EPYC), summing to 89 s.", "Together these used 18 vCPU-minutes."]}}